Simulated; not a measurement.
{"series": "Single impacts of Ar on GaN(0001), with three Cl for every four top Ga atoms, along the normal, aimed at a point 0.1 Å from the highest Ga atom", "what_changes": "the impact's energy", "about": "These values are gathered from the members' own records, and the series may have further members that aren't given here. A pair of members is compared in the methods that have both. The methods disagree on it if two put it in opposite orders, each by more than any stated margin, and it's otherwise too close to tell if one is within that margin. Signs are counted likewise. A percentage is null where the mean size is within the margin. Agreement between methods doesn't show that they're right.", "quantities": [{"quantity": "the projectile's greatest depth beneath the host's highest atom, in Å", "methods_and_checks": ["Each value is from one trajectory of a neutral atom into a slab at rest, by Born–Oppenheimer dynamics in VASP in the functional that is named. It hasn't been checked against measurements."], "members": [{"member": "15 eV", "note": "Its own record lists a doubt.", "r²SCAN": -1.44}, {"member": "25 eV", "note": "Its own record lists a doubt.", "r²SCAN": -1.34}, {"member": "35 eV", "note": "Its own record lists a doubt.", "r²SCAN": -1.24}, {"member": "50 eV", "note": "Its own record lists a doubt.", "r²SCAN": -1.14}]}, {"quantity": "the greatest kinetic energy of any of the slab's atoms, in eV", "methods_and_checks": ["Each value is from one trajectory of a neutral atom into a slab at rest, by Born–Oppenheimer dynamics in VASP in the functional that is named. It hasn't been checked against measurements."], "members": [{"member": "15 eV", "note": "Its own record lists a doubt.", "r²SCAN": 2.04}, {"member": "25 eV", "note": "Its own record lists a doubt.", "r²SCAN": 6.7}, {"member": "35 eV", "note": "Its own record lists a doubt.", "r²SCAN": 13.95}, {"member": "50 eV", "note": "Its own record lists a doubt.", "r²SCAN": 26.92}]}, {"quantity": "the potential energy at the step with the greatest force on the projectile, in eV", "methods_and_checks": ["Single points in VASP on structures from one r²SCAN trajectory for each member, counted from the slab at rest and the projectile far away. All the methods share those structures, and what an impact leaves is partly chance, so their agreement doesn't make a jump between members a trend. No such energy has been checked against a measurement."], "members": [{"member": "15 eV", "note": "Its own record lists a doubt.", "r²SCAN": 5.72, "r²SCAN+rVV10": 5.54, "PBEsol": 5.1, "RPBE": 6.16}, {"member": "25 eV", "note": "Its own record lists a doubt.", "r²SCAN": 10.87, "r²SCAN+rVV10": 10.62, "PBEsol": 10.12, "RPBE": 12.02}, {"member": "35 eV", "note": "Its own record lists a doubt.", "r²SCAN": 16.05, "r²SCAN+rVV10": 15.81, "PBEsol": 15.18, "RPBE": 17.14}, {"member": "50 eV", "note": "Its own record lists a doubt.", "r²SCAN": 25.74, "r²SCAN+rVV10": 25.5, "PBEsol": 24.68, "RPBE": 26.77}], "agreement": {"margin": 0.2, "all methods": {"on_each_member's_sign": {"agree": 4, "disagree": 0}, "on_each_pair's_order": {"agree": 6, "disagree": 0}}, "r²SCAN+rVV10 against r²SCAN": {"on_each_member's_sign": {"agree": 4, "disagree": 0}, "on_each_pair's_order": {"agree": 6, "disagree": 0}, "mean_difference": -0.227, "mean_absolute_difference_as_percent_of_the_mean_size": 1.6, "mean_absolute_difference_in_changes_between_members_as_percent_of_their_mean_size": 0.3}, "PBEsol against r²SCAN": {"on_each_member's_sign": {"agree": 4, "disagree": 0}, "on_each_pair's_order": {"agree": 6, "disagree": 0}, "mean_difference": -0.825, "mean_absolute_difference_as_percent_of_the_mean_size": 5.7, "mean_absolute_difference_in_changes_between_members_as_percent_of_their_mean_size": 2.2}, "RPBE against r²SCAN": {"on_each_member's_sign": {"agree": 4, "disagree": 0}, "on_each_pair's_order": {"agree": 6, "disagree": 0}, "mean_difference": 0.928, "mean_absolute_difference_as_percent_of_the_mean_size": 6.4, "mean_absolute_difference_in_changes_between_members_as_percent_of_their_mean_size": 3.4}}}]}